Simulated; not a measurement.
{"formula": "GdFe4B", "space_group": "P6/mmm", "property": "optical response and colour of a metal", "method": {"name": "r²SCAN", "program": "dft", "known_error": "In our tests on 21 metals, its reflectance near 633 nm missed the measured one by 4 percentage points in the median, but by 19 to 28 in copper, TiN and AuAl₂, and in an earlier test by 38 in VN."}, "notes": ["The spectrum is that of independent particles, without local fields or spin–orbit coupling. The free electrons' damping isn't calculated, but taken as 0.1 eV. The transitions between bands are smeared by 0.1 eV, and their lifetimes, which would smooth peaks and dips, are left out.", "A reflectance is a flat surface's at normal incidence, and the colour is that of its mirror reflection in daylight. They and ε are means over polarisations. The film is free-standing and has that mean ε, and the sunlight is AM1.5G. The sphere is far smaller than the wavelength, and a value for a range is a mean over photon energy.", "These are the figures of the magnetic order that is given, and can change much with that order. The plasma energy and colour can be far off if the moments are false. r²SCAN misplaces the f levels of Gd, so the transitions from or to them are unreliable.", "The lowest plasmon is taken as the first energy at which ε₁ rises through zero with an ε₂ under 2, or under 5 if that zero is sharp. The strongest peak of energy loss can lie far higher. Over 8 eV ε₁ often grazes zero, so the plasmon can be many eV wide, and another zero could have counted. Its energy hasn't been tested against measurement.", "The remaining notes are on the crystal's structure and ground state.", "r²SCAN can give a metal moments that are too large, or that the real one lacks, and can choose the wrong order."], "caution": "The crystal's structure or ground state is in some doubt; see the notes after the results.", "values": {"unscreened_plasma_energy_of_free_electrons_eV": 3.23, "least_unscreened_plasma_energy_over_polarisations_eV": 2.51, "polarisation_of_plasmon_and_onset": "along c", "lowest_plasmon_eV": 15.9, "interband_onset_eV": null, "reflectance_percent": {"450 nm": 52, "550 nm": 55, "633 nm": 57, "650 nm": 57}, "permittivity_at_633_nm": {"ε1": -0.05, "ε2": 25}, "interband_ε2": {"0.5 eV": 68, "0.75 eV": 41, "1 eV": 29, "1.25 eV": 26, "1.5 eV": 30, "2 eV": 24, "3 eV": 15, "5 eV": 6.8}, "plasmonic_quality_−ε1/ε2_at_633_nm": 0.0, "colour_CIELAB": {"L*": 79, "a*": 1, "b*": 2, "C*": 3}, "sunlight_absorbed_by_an_opaque_piece_percent": 42, "daylight_through_a_10_nm_film_percent": 21, "width_of_hyperbolic_range_eV": 0.0, "absorption_of_a_small_sphere_in_water_um2_per_um3": {"400 to 700 nm": 14, "700 to 1350 nm": 4.7}, "mean_interband_ε2_from_800_to_2500_nm": 36}, "structure": {"cell": {"a": 5.093, "c": 7.072}, "sites": [["Gd", "1a", 0, 0, 0], ["Gd", "1b", 0, 0, 0.5], ["Fe", "2c", "1/3", "2/3", 0], ["Fe", "6i", 0.5, 0, 0.2851], ["B", "2d", "1/3", "2/3", 0.5]], "relaxed_in": "r²SCAN", "starting_structure": "a calculated one from the Materials Project"}, "ground_state": {"method": "r²SCAN", "program": "dft", "energy_above_hull_meV_per_atom": 0, "magnetic_order": "ferrimagnetic"}, "notes_on_the_results": {"notes": ["The free electrons' plasma energy is 3.23 eV (2.5 across c and 4.3 along c). The plasmon is given for light polarised along c, where the crystal conducts best. That polarisation's ε₁ first rises through zero at 1.13 eV, but with an ε₂ of 24 that is too damped to count as a plasmon. The lowest zero that is sharp, or has little loss, is the plasmon at 15.90 eV.", "For light polarised along c, the ε₂ of the transitions between bands is already over 1 at 0.3 eV, the lowest energy that is looked at, so no onset is given. A clear window, in which it stays under 1 just above the plasmon, is looked for only where the plasmon lies under 5 eV.", "At 633 nm, by axis, ε is 1.3 + 26i across c and −2.6 + 22i along c.", "The absorption of a small sphere of it in water has no strong, clear peak between 0.5 and 5 eV, but rises to 74 μm² per μm³ by 5 eV. The sphere's plasmon needs ε₁ near −3.5 and a small ε₂.", "From 1.51 eV to 2.01 eV, ε₁ is negative for one polarisation and positive for another, and that is the widest of several such stretches. But to count as hyperbolic it has to be larger in size than ε₂ in both, and no such range is 0.05 eV wide. Within that stretch it comes nearest at 1.68 eV, where ε is 4.8 + 27i across c and −5.0 + 27i along c.", "The remaining notes are on the crystal's structure and ground state.", "One compound that might be among its lowest competing phases, Gd₂Fe₇B₇ (from the Materials Project, space group Pccn, with 128 atoms in its primitive cell), went uncalculated, so the energy above the hull may be too low."]}, "run_times": {"this_property": ["r²SCAN single point with independent-particle optics (12 atoms, 700 k-points, 115 empty bands, spin-polarised): 17 min on 16 vCPUs (AMD EPYC)."]}}